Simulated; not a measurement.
{"formula": "Na4CdU3N8", "space_group": "R-3m", "property": "point defect", "of": {"defect": "interstitial H"}, "method": {"name": "r²SCAN supercell at one k-point, searched from several starting structures in PBEsol, corrected for its size, and set against HSE06's band edges", "program": "VASP 6.6.1, with our DFT code for the band edges and the permittivity, and pydefect 0.10.1 for the correction"}, "notes": ["Charges from +1 to −1 were calculated, in a supercell of 64 atoms whose images lie 9.7 Å apart. There, at one mean-value k-point, away from Γ, VASP relaxed 13 defect structures with PBEsol, and then, with r²SCAN, the best at each charge that the defect held. A relaxation stops, often at its first step in the second functional, once it is predicted to gain under 4 meV more in the first or 8 meV in the second, and that gain is counted. One that runs out of steps may have up to 50 meV left. The size correction (after Kumagai and Oba) uses a static permittivity of 9 to 30 by axis.", "The remaining notes are on the crystal's structure and ground state.", "One of its competing phases is an azide, and r²SCAN makes azides too stable beside N₂. So an azide can seem stable though the real one would release energy by giving off N₂.", "In our tests against measurement, r²SCAN bound U₂N₃ too strongly, by 0.12 to 0.15 eV per atom, though it had UN's formation energy right.", "With spin–orbit coupling a gap in r²SCAN is usually too narrow, so it needn't be nearer the real one than the gap without."], "caution": "Some of these results are doubtful; see the notes after them.", "values": {"host_band_gap_eV": 2.27, "stable_charges": [1, 0, -1], "transition_levels": [{"charges": "+1/0", "above_valence_band_eV": 1.78, "below_conduction_band_eV": 0.5, "kind": "electron localised at the defect"}, {"charges": "0/-1", "above_valence_band_eV": null, "below_conduction_band_eV": null}], "formation_energy_with_fermi_level_at_valence_band_top_eV": {"+1": -0.54, "0": 1.24, "-1": 3.37}, "formation_energy_with_fermi_level_in_mid_gap_eV": 0.59, "growth_for_these_energies": {"favours_the_defect": "most", "chemical_potentials_from_elements_at_0_K_eV": {"H": -0.71}, "in_equilibrium_with": ["H₂ gas at 1000 K and 1 bar"]}, "unpaired_electrons": {"+1": 0, "0": 1, "-1": 0}, "capture_of_a_carrier": {"charge_before": 0, "captures": "hole", "zero_phonon_line_eV": 1.78, "relaxation_energy_eV": 0.4, "mean_phonon_energy_meV": 80, "huang_rhys_factor": null, "classical_barrier_to_nonradiative_capture_eV": 1.2, "emission_peak_if_radiative_eV": 1.38, "emission_width_at_300_K_eV": 0.44}}, "structure": {"cell": {"a": 6.901, "c": 16.82}, "sites": [["Na", "3a", 0, 0, 0], ["Na", "9e", 0.5, 0, 0], ["Cd", "3b", 0, 0, 0.5], ["U", "9d", 0.5, 0, 0.5], ["N", "6c", 0, 0, 0.23], ["N", "18h", 0.1482, 0.8518, 0.1037]], "relaxed_in": "r²SCAN", "starting_structure": "a calculated one from the Alexandria database"}, "ground_state": {"method": "r²SCAN", "program": "our DFT code", "energy_above_hull_meV_per_atom": 27, "magnetic_order": "none"}, "notes_on_the_results": {"notes": ["Aligned by the mean electrostatic potential, HSE06's valence-band top lies 0.42 eV below r²SCAN's, and its conduction-band bottom 0.75 eV above r²SCAN's, whose gap is 1.10 eV with the supercell's settings. These values leave out spin–orbit coupling, which narrows the ground state's gap by 0.21 eV. Unless it is said below, a deep level stays put while those edges move, so its depth changes by that edge's shift.", "At the level (+1/0) the electron is localised on a single U (one with 6 N neighbours). Its energy is taken from the orbital that it fills, in the distorted cell with that orbital empty, since r²SCAN would spread it out, and moves with the conduction-band bottom from r²SCAN to HSE06. The level (0/−1) isn't settled, since if the localised electron comes out too deep, it comes out too near the conduction band. The crossing (+1/−1) doesn't depend on that, and lies 1.96 eV above the valence-band top.", "At a charge of +1, it has 1 N at 1.03 Å. At a charge of −1, it has 1 U at 2.03 Å, 3 Na at 2.10 to 2.15 Å and 3 N at 2.35 Å. At a charge of 0 the defect has the localised electron. 90% of its orbital is on one U. The U's 6 bonds to N, of 2.11 to 2.32 Å, change by between −0.02 and +0.14 Å. Farther out, one H at 2.85 Å moves most, by 0.32 Å.", "At a charge of 0 the defect can capture a hole from the valence-band top, which frees 1.78 eV. The atoms then move, by 3.7 amu^½ Å in mass-weighted distance, and give 0.40 eV to phonons, so the emission peaks at 1.38 eV. Of that relaxation, 0.19 eV is the correction for the cell's size, mostly for the ions' polarisation beyond it. The motion and its forces are only those within the cell. By the forces that set off that motion, the phonons' mean energy is 80 meV, and so the Huang–Rhys factor is 4.9. That makes the band 0.42 eV wide at half its height in the cold, and 0.44 eV at 300 K. The two states' parabolas cross 1.2 eV up, which is the classical barrier to capture without light. Any error in HSE06's gap passes into these energies. Stiff modes rule the phonons' mean energy, and far softer ones the atoms' motion, so that Huang–Rhys factor can't be trusted. In our tests in GaN, this method's emission peaks were 0.15 to 0.9 eV too low.", "Much of the conduction-band bottom lies on U, whose 5f levels r²SCAN misplaces, so the defect's levels are less sure than usual.", "By this method an electron also traps itself in the perfect crystal, by 0.17 eV, so no more than the rest of its depth binds it to the defect.", "These numbers aren't settled, and are only for information. Counted from the valence-band top, the runs put the level (0/−1) at 2.13 eV.", "H₂ is taken as no richer than at 1000 K and 1 bar, and all else is at 0 K. With the Fermi level less than 0.54 eV above the valence-band top its energy is below zero, so it would form until it had pushed the Fermi level back.", "The charge 0 is stable by only 0.18 eV, which is within this method's error, so it may not be stable at all. Only its likeliest places were calculated, so a lower one may have been missed. Only the nearest neighbours are listed, so longer bonds may be left out.", "The remaining notes are on the crystal's structure and ground state.", "At its size, the gap in r²SCAN is typically 20 to 40% too narrow, by our tests, and can be under half the real one."], "on_the_method": {"known_error": "This sort of defect wasn't checked systematically, but donors' levels deeper than 0.1 eV were 0.4 eV from measured ones on average, and anion vacancies' 0.6 eV; formation energies were 0.5 eV off for Schottky and Frenkel pairs, nearly all in halides, and a like calculation of neutral oxygen vacancies was 0.8 eV off."}}, "run_times": {"this_property": ["Our DFT code, r²SCAN single point (16 atoms, 50 k-points): 9 s on 4 vCPUs (Intel Xeon).", "Our DFT code, HSE06 single point (16 atoms, 4×4×4 k-mesh): 36 s on 16 vCPUs (Intel Xeon).", "Our DFT code, r²SCAN single point with band energies (16 atoms, 108 k-points, bands at 4 k-points): 18 s on 4 vCPUs (Intel Xeon).", "Our DFT code, r²SCAN DFPT Γ-point phonons, permittivity and Born charges with their ground state (16 atoms, 98 k-points, 256-point k-mesh for the field's response in a reduced basis): 19 min on 16 vCPUs (Intel Xeon).", "pydefect, finite-size charge corrections, 18 runs: 2 to 4 s each on 4 vCPUs, summing to 45 s.", "Its runs, timed or not, include those on the perfect crystal, and any on an element, but not those behind its hull of competing phases."]}}